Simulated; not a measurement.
{"formula": "Ca2Mg3Pd", "space_group": "R-3m", "property": "relaxed structure and formation energy", "method": {"name": "r²SCAN", "program": "dft", "known_error": "On alloys and other crystals with few anions or none in our tests, it missed measured formation enthalpies by 0.05 eV per atom and volumes by 1.5% on average. Its competing phases and elements may have used any of our builds. Put on one zero, their energies agreed within 0.13 meV per atom in nine of ten, but about one magnetic run in fifty ended in another state."}, "notes": ["A learned potential took the relaxation's first steps, and DFT finished it. No distortion of lower symmetry was looked for, except any that an order of spins or orbitals brings, so the crystal may be unstable against one.", "The hull is built from a list of measured and predicted phases of these elements, in the same method. Most of those were relaxed by a learned potential and then loosely by DFT, which in a few left the potential's cell as it was.", "In our tests the cohesive energies of 22 transition metals missed by 0.4 eV per atom on average, and a compound carries its elements' errors in proportion.", "The states at the Fermi level are averaged over about 0.1 eV.", "The formation energy is relative to fcc Ca, hcp Mg and fcc Pd (ferromagnetic in r²SCAN, unlike the real metal; the moments lower that metal by about 10 meV per Pd atom).", "Our list of phases has no other structure of this formula, so none was compared."], "structure": {"cell": {"a": 5.994, "c": 14.224}, "sites": [["Ca", "6c", 0, 0, 0.3728], ["Mg", "9d", 0.5, 0, 0.5], ["Pd", "3a", 0, 0, 0]], "relaxed_in": "r²SCAN", "before_relaxation": {"source": "a calculated one from the Alexandria database", "space_group": "R-3m", "cell": {"a": 6.003, "c": 14.278}, "sites": [["Ca", "6c", 0, 0, 0.3729], ["Mg", "9d", 0.5, 0, 0.5], ["Pd", "3a", 0, 0, 0]]}}, "values": {"formation_energy_eV_per_atom": -0.285, "energy_above_hull_meV_per_atom": 81, "cohesive_energy_eV_per_atom": 2.52, "band_gap_eV": 0.0, "states_at_fermi_level_per_eV_per_atom": 0.58, "unenhanced_sommerfeld_coefficient_mJ_per_K2_per_mol_of_atoms": 1.36, "density_g_per_cm3": 2.92, "volume_Å3_per_atom": 24.59, "magnetic_order": "none", "dimensions_of_bonding": 3, "is_polar": false, "nearest_neighbours_Å": {"Mg–Pd": 2.94, "Ca–Mg": 3.4}, "neighbours": {"Ca": "9 Mg (3 at 3.40 and 6 at 3.50 Å), 3 Pd at 3.51 Å and 4 Ca (1 at 3.62 and 3 at 3.64 Å)", "Mg": "2 Pd at 2.94 Å, 4 Mg at 3.00 Å and 6 Ca (2 at 3.40 and 4 at 3.50 Å) [icosahedron]", "Pd": "6 Mg at 2.94 Å and 6 Ca at 3.51 Å [icosahedron]"}, "lowest_mixture_of_other_formulas": [{"formula": "CaMg2", "space_group": "P6_3/mmc", "share_of_atoms": 0.5, "formation_energy_eV_per_atom": -0.131, "structure_is_from": "the Materials Project"}, {"formula": "CaMgPd", "space_group": "Pnma", "share_of_atoms": 0.5, "formation_energy_eV_per_atom": -0.6, "structure_is_from": "the Materials Project"}], "energy_above_that_mixture_meV_per_atom": 81}, "notes_on_the_results": {"notes": ["No lower state came from starting with parallel or opposed spins."]}, "run_times": {"relaxation_and_ground_state": ["The learned potential PET-MAD, first guess at the structure, which DFT may not use (6 atoms): 12 s on 4 vCPUs (AMD EPYC).", "r²SCAN single point, 8 runs: from 7 s (6 atoms, 6×6×6 k-mesh, light settings) to 22 s (12 atoms, 108 k-points, spin-polarised, light settings) on 4 vCPUs (AMD EPYC), summing to 1.8 min.", "r²SCAN single point, 2 runs (12 atoms, 108 k-points, spin-polarised, light settings): 8 to 11 s each on 16 vCPUs (AMD EPYC).", "r²SCAN relaxation (6 atoms, 7×7×7 k-mesh, 4 steps): 16 s on 4 vCPUs (AMD EPYC).", "r²SCAN relaxation (6 atoms, 676 k-points, 4 steps): 10 s on 16 vCPUs (AMD EPYC).", "r²SCAN single point with band energies (6 atoms, 7×7×7 k-mesh, bands at 162 k-points): 21 s on 4 vCPUs (AMD EPYC).", "Together these used 18 vCPU-minutes."]}}